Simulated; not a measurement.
{"formula": "La2Pd5Zn4", "space_group": "Fmmm", "property": "Bader charges", "method": {"name": "r²SCAN, with Bader's analysis of the density", "program": "our DFT code", "known_error": "In our tests on over 100 crystals, our DFT code's and VASP's mean charges of an element differed by 0.01 e in the median, and by about 0.3 e at most, in perchlorates, where our DFT code's match a calculation with all the electrons."}, "notes": ["Sites are numbered by element in the order of the structure's list, and are given only where an element's atoms differ by 0.05 e or more.", "A Bader charge is not an oxidation state: in a salt it's usually smaller, and in an alloy it also counts how the atoms share the space.", "Our own script averages the atoms' charges, and gives any maximum of the density on a bond between two like atoms of a non-metal or metalloid to those atoms.", "Electrons between the atoms, as in an electride, count as an atom's unless the density has a maximum there."], "values": {"mean_charges_e": {"La": 1.61, "Pd": -0.73, "Zn": 0.11}, "charges_of_unlike_sites_e": {"Pd1": -0.68, "Pd2": -0.63, "Pd3": -0.86}, "mean_basin_volumes_Å3": {"La": 22.7, "Pd": 20.8, "Zn": 14.8}}, "structure": {"cell": {"a": 5.703, "b": 9.426, "c": 15.54}, "sites": [["La", "8i", 0, 0, 0.3676], ["Pd", "4a", 0, 0, 0], ["Pd", "8e", 0.25, 0.25, 0], ["Pd", "8f", 0.25, 0.25, 0.25], ["Zn", "16m", 0, 0.1562, 0.1292]], "relaxed_in": "r²SCAN", "starting_structure": "a calculated one from the Alexandria database"}, "ground_state": {"method": "r²SCAN", "program": "our DFT code", "energy_above_hull_meV_per_atom": 40, "magnetic_order": "none"}, "run_times": {"this_property": ["Our DFT code, r²SCAN single point with Bader charges (11 atoms, 448 k-points): 45 s on 4 vCPUs (AMD EPYC)."]}}